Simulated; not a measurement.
{"formula": "V12MnGe3", "space_group": "Pmmm", "property": "Bader charges", "method": {"name": "r²SCAN, with Bader's analysis of the density", "program": "our DFT code", "known_error": "In our tests on over 100 crystals, our DFT code's and VASP's mean charges of an element differed by 0.01 e in the median, and by about 0.3 e at most, in perchlorates, where our DFT code's match a calculation with all the electrons."}, "notes": ["Sites are numbered by element in the order of the structure's list, and are given only where an element's atoms differ by 0.05 e or more.", "A Bader charge is not an oxidation state: in a salt it's usually smaller, and in an alloy it also counts how the atoms share the space.", "Our own script averages the atoms' charges, and gives any maximum of the density on a bond between two like atoms of a non-metal or metalloid to those atoms.", "Electrons between the atoms, as in an electride, count as an atom's unless the density has a maximum there.", "The remaining notes are on the crystal's structure and ground state.", "r²SCAN can give a metal moments that are too large, or that the real one lacks, and can choose the wrong order."], "structure": {"cell": {"a": 4.724, "b": 4.716, "c": 9.444}, "sites": [["V", "2m", 0, 0.2552, 0], ["V", "2n", 0, 0.2483, 0.5], ["V", "2s", 0.5, 0, 0.1183], ["V", "2s", 0.5, 0, 0.3709], ["V", "4x", 0.2567, 0.5, 0.246], ["Mn", "1f", 0.5, 0.5, 0], ["Ge", "1h", 0.5, 0.5, 0.5], ["Ge", "2q", 0, 0, 0.2506]], "relaxed_in": "r²SCAN", "starting_structure": "a calculated one from the Alexandria database"}, "values": {"mean_charges_e": {"V": 0.44, "Mn": -1.09, "Ge": -1.41}, "charges_of_unlike_sites_e": {"V1": 0.41, "V2": 0.48, "V3": 0.41, "V4": 0.47, "V5": 0.44}, "mean_basin_volumes_Å3": {"V": 11.7, "Mn": 15.7, "Ge": 18.2}}, "ground_state": {"method": "r²SCAN", "program": "our DFT code", "energy_above_hull_meV_per_atom": 10, "magnetic_order": "ferrimagnetic"}, "run_times": {"this_property": ["Our DFT code, r²SCAN single point with Bader charges (16 atoms, 448 k-points, spin-polarised): 72 s on 16 vCPUs (AMD EPYC)."]}}